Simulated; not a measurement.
{"formula": "Y6Ge3AsS2", "space_group": "C2/m", "property": "relaxed structure and formation energy", "method": {"name": "r²SCAN", "program": "dft", "known_error": "On compounds other than oxides and halides in our tests, it missed measured formation enthalpies by 0.06 eV per atom and volumes by 1.6% on average. Its competing phases and elements may have used any of our builds. Put on one zero, their energies agreed within 0.13 meV per atom in nine of ten, but about one magnetic run in fifty ended in another state."}, "notes": ["A learned potential took the relaxation's first steps, and DFT finished it. No distortion of lower symmetry was looked for, except any that an order of spins or orbitals brings, so the crystal may be unstable against one.", "The hull is built from a list of measured and predicted phases of these elements, in the same method. Most of those were relaxed by a learned potential and then loosely by DFT, which in a few left the potential's cell as it was.", "In our tests the cohesive energies of 22 transition metals missed by 0.4 eV per atom on average, and a compound carries its elements' errors in proportion.", "The states at the Fermi level are averaged over about 0.1 eV.", "A label such as Y1 counts that element's sites, in the structure's order.", "The formation energy is relative to hcp Y (ferromagnetic in r²SCAN, unlike the real metal; the moments lower that metal by about 40 meV per Y atom), diamond Ge, black As (not its usual form) and orthorhombic S₈.", "Our list of phases has no other structure of this formula, so none was compared."], "structure": {"cell": {"a": 17.888, "b": 4.067, "c": 8.205, "beta": 104.94}, "sites": [["Y", "4i", 0.1669, 0, 0.5822], ["Y", "4i", 0.1671, 0, 0.0841], ["Y", "4i", 0.4988, 0, 0.2502], ["Ge", "2a", 0, 0, 0], ["Ge", "4i", 0.3328, 0, 0.6687], ["As", "2c", 0, 0, 0.5], ["S", "4i", 0.3319, 0, 0.1643]], "relaxed_in": "r²SCAN", "before_relaxation": {"source": "a calculated one from the Alexandria database", "space_group": "C2/m", "cell": {"a": 17.933, "b": 4.053, "c": 8.234, "beta": 105.31}, "sites": [["Y", "4i", 0.1668, 0, 0.5838], ["Y", "4i", 0.1678, 0, 0.0816], ["Y", "4i", 0.498, 0, 0.2508], ["Ge", "2a", 0, 0, 0], ["Ge", "4i", 0.3332, 0, 0.6694], ["As", "2c", 0, 0, 0.5], ["S", "4i", 0.332, 0, 0.1651]]}}, "values": {"formation_energy_eV_per_atom": -1.563, "energy_above_hull_meV_per_atom": 55, "cohesive_energy_eV_per_atom": 5.32, "band_gap_eV": 0.0, "states_at_fermi_level_per_eV_per_atom": 0.37, "unenhanced_sommerfeld_coefficient_mJ_per_K2_per_mol_of_atoms": 0.87, "density_g_per_cm3": 5.13, "volume_Å3_per_atom": 24.03, "magnetic_order": "none", "dimensions_of_bonding": 3, "is_polar": false, "nearest_neighbours_Å": {"Y–S": 2.85, "Y–Ge": 2.87, "Y–As": 2.88}, "neighbours": {"Y1": "3 Ge (1 at 2.87 and 2 at 2.89 Å), 1 As at 2.89 Å and 2 S at 2.90 Å", "Y2": "3 S (1 at 2.85 and 2 at 2.88 Å) and 3 Ge (2 at 2.87 and 1 at 2.89 Å)", "Y3": "2 As at 2.88 Å, 1 S at 2.88 Å and 3 Ge (2 at 2.89 and 1 at 2.91 Å)", "Ge1 and Ge2": "6 Y at 2.87 to 2.91 Å [octahedron]", "As": "6 Y (4 at 2.88 and 2 at 2.89 Å) [AsY₆ octahedron]", "S": "6 Y (1 at 2.85, 3 at 2.88 and 2 at 2.90 Å) [SY₆ octahedron]"}, "lowest_mixture_of_other_formulas": [{"formula": "Y2GeS", "space_group": "I4_1/amd", "share_of_atoms": 0.6, "formation_energy_eV_per_atom": -1.729, "structure_is_from": "Alexandria"}, {"formula": "YGe", "space_group": "Cmcm", "share_of_atoms": 0.2, "formation_energy_eV_per_atom": -0.977, "structure_is_from": "the Materials Project"}, {"formula": "Y6As5S", "space_group": "C2/m", "share_of_atoms": 0.2, "formation_energy_eV_per_atom": -1.928, "structure_is_from": "Alexandria"}], "energy_above_that_mixture_meV_per_atom": 55}, "notes_on_the_results": {"notes": ["Through its 1 As and 2 S, Y1 shares edges with 3 Y, and corners with 9 Y (Y–S/As–Y 89 to 180°). Through its 3 S, Y2 shares edges with 3 Y, and corners with 9 Y (Y–S–Y 89 to 179°). Through its 2 As and 1 S, Y3 shares edges with 3 Y, and corners with 9 Y (Y–S/As–Y 89 to 180°). That count leaves out Ge.", "No lower state came from starting with parallel or opposed spins."]}, "run_times": {"relaxation_and_ground_state": ["The learned potential PET-MAD, first guess at the structure, which DFT may not use (12 atoms): 18 s on 4 vCPUs (AMD EPYC).", "r²SCAN single point, 5 runs (12 atoms): from 15 s (135 k-points, light settings) to 21 s (162 k-points, light settings) on 4 vCPUs (AMD EPYC), summing to 91 s.", "r²SCAN single point, 10 runs: from 9 s (12 atoms, 135 k-points, spin-polarised, light settings) to 30 s (24 atoms, 72 k-points, spin-polarised, light settings) on 16 vCPUs (AMD EPYC), summing to 2.8 min.", "r²SCAN relaxation (12 atoms, 135 k-points, 6 steps): 13 s on 16 vCPUs (AMD EPYC).", "r²SCAN single point with band energies (12 atoms, 160 k-points, bands at 225 k-points): 14 s on 16 vCPUs (AMD EPYC).", "Together these used 58 vCPU-minutes."]}}